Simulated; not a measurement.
{"material": "I4/mcm Ta₂Ni(110) on R-3m PtCoO₂(0001)", "family": "joints between two conductors", "design": {"substrate": "PtCoO2", "film": "Ta2Ni", "fit": 1}, "method": "One abrupt interface between two stoichiometric slabs in vacuum, at 0 K, with the film strained to the substrate. Indices are on the axes of each space group's standard setting. Each crystal was relaxed beforehand in r²SCAN+rVV10 in VASP. The learned potential PET-MAD ranked its faces and endings, and with D3 chose the arrangement, and but for magnetic metals and some other magnets set the film's thinning and inner displacements and each slab's far face, which DFT holds as they are. r²SCAN+rVV10 in our DFT code (PAW, 480 eV, dipole correction) relaxed up to 6 Å on each side of the interface, and the same atoms of each slab alone, for up to three pairs of endings. The values are those of the pair with the highest work of separation less the cost of its two cuts, which is the potential's less what the bare slabs gain in DFT.", "check_against_measurements": {"summary": "The works were compared with published values for 30 pairs. The 6 pairs of solid elements, whose values rest on estimated surface energies, were 0.27 J/m² off (root mean square), but the 24 of a metal on a carbide, nitride or boride, mostly measured as liquid drops and then raised by 28% (the median by which the solid metals' calculated surface energies exceed their liquids' measured surface tensions), were 1.3 J/m² too high on average, and their differences hardly beat predicting none (1.15 against 1.26 J/m²). The work functions of 41 faces, nearly all of elements, were 0.31 eV off, and 0.11 eV too low on average. Works between other compounds, and the distance, are unchecked. About a fifth of the library was added after this comparison: most of its magnets, ordered alloys and semimetals, every crystal of over 24 atoms, and those with Pr, Nd or a noble gas.", "properties": {"work of separation": {"bar": "missed, with an error in a change of 1.18 J/m², against a bar of 0.45 and 1.44 for predicting no change", "least_change_taken_as_resolved": "1.45 J/m²"}, "contact potential": {"bar": "missed, with an error in a change of 0.41 eV, against a bar of 0.30 and 0.82 for predicting no change", "least_change_taken_as_resolved": "0.45 eV"}}}, "warnings": ["Nothing tests how far the two crystals would react in time, or whether this interface could be grown. Other faces, endings or oxygen contents can give very different values."], "substrate": {"formula": "PtCoO2", "space_group": "R-3m", "lattice_lengths_A": [2.815, 2.815, 17.819], "face": "(0001)", "cells_in_the_ending": 1, "outer_planes_before_relaxing": "Pt, O at 2.0 Å, Co at 3.0 Å", "on_the_relaxed_bare_face": "each element's outermost atom lies at a depth of 0.0 Å for Pt, 2.0 Å for O and 3.0 Å for Co", "bare_work_function_eV": 5.24}, "film": {"formula": "Ta2Ni", "space_group": "I4/mcm", "lattice_lengths_A": [6.167, 6.167, 4.831], "face": "(110)", "cells_in_the_ending": 1, "outer_planes_before_relaxing": "Ta₂, Ta at 1.4 Å, Ni₂ at 2.2 Å, Ta at 3.0 Å", "on_the_relaxed_bare_face": "each element's outermost atom lies at a depth of 0.0 Å for Ta and 2.1 Å for Ni", "note": "The lattice lengths are the unstrained crystal's, and the bare levels the strained film's.", "bare_work_function_eV": 4.01}, "fit": "1 cell of Ta₂Ni(110) on 3 of PtCoO₂(0001), with [1-11] along [10-10], in 20.6 Å² and 42 atoms; the film is strained by +0.9% and −3.1% in the plane and +1.7% along its normal", "values": {"work_of_separation_J_per_m2": 7.34, "shortest_distance_across_A": 2.59, "contact_potential_eV": -1.23}, "standard_errors": {}, "definitions": {"work_of_separation_J_per_m2": "The energy to part the interface into two relaxed slabs, with the film still strained.", "shortest_distance_across_A": "The shortest distance between an atom of the substrate and one of the film.", "contact_potential_eV": "The film's work function less the substrate's, on the bare faces that join."}, "search": ["the learned potential PET-MAD, with D3's dispersion, relaxed 48 placings of 6 pairs of endings, and has a work of separation of 7.43 J/m² for this one", "PtCoO₂ ends, before relaxing and in one cell of its face, in Pt, O at 2.0 Å, Co at 3.0 Å", "Ta₂Ni ends, before relaxing and in one cell of its face, in Ta₂, Ta at 1.4 Å, Ni₂ at 2.2 Å, Ta at 3.0 Å"], "other_endings": ["in the same DFT with Ta₂Ni ending in Ta, Ni₂ at 0.8 Å, Ta at 1.6 Å, Ta₂ at 3.0 Å, which ranks 0.91 J/m² behind: contact potential −1.19 eV and work of separation 6.45 J/m², with a bare work function of 4.06 eV for Ta₂Ni and Ta–Pt nearest across (its joined cell's furthest atom, of Pt, moved 0.77 Å; less sure, for the start of a reaction or of mixing)", "in the same DFT with Ta₂Ni ending in Ni₂, Ta at 0.8 Å, Ta₂ at 2.2 Å, which ranks 1.00 J/m² behind: contact potential −0.81 eV and work of separation 6.53 J/m², with a bare work function of 4.43 eV for Ta₂Ni and Ni–Pt nearest across (its joined cell's furthest atom, of Pt, moved 1.51 Å; less sure, for a rearranged joined cell and the start of a reaction or of mixing)"], "bonding": "shortest distance across 2.59 Å (Ta–Pt, the film's atom first); contacts within 1.17 times their covalent radii and 0.7 Å of both atoms' shortest: Ta–Pt 29.1 per nm² at 2.59–2.77 Å", "structure": {"cell_A": [[0.0, 4.876, 0.0], [-4.223, -2.438, 0.0], [0.0, 0.0, 38.4]], "symbols": "O Co O Pt O Co O Pt O Co O Pt O Co O Pt O Co O Pt O Co O Pt Ta Ni Ni Ta Ta Ta Ta Ni Ni Ta Ta Ta Ta Ni Ni Ta Ta Ta", "substrate_atoms": 24, "positions_from_the_learned_potential_A": [[-1.41, 0.81, 7.56], [-2.81, 1.62, 8.43], [-4.22, 2.44, 9.42], [-0.0, 4.88, 11.39], [-4.22, 2.44, 13.39], [-1.41, 0.81, 14.35], [-2.81, 1.62, 15.31], [-2.79, 1.61, 17.48], [-2.81, 3.25, 7.56], [-4.22, -0.81, 8.43], [-1.41, 2.44, 9.42], [-1.41, 2.44, 11.39], [-1.41, 2.44, 13.39], [-2.82, -1.62, 14.36], [-0.01, 1.62, 15.3], [-0.04, 1.61, 17.44], [-4.22, 0.81, 7.56], [-1.41, 4.06, 8.43], [-2.81, -0.0, 9.42], [-2.82, -0.0, 11.39], [-2.82, -0.0, 13.39], [-0.0, 3.25, 14.35], [-1.41, -0.81, 15.31], [-1.41, -0.78, 17.48], [-3.56, -0.44, 30.84], [-1.45, 3.22, 30.38], [-3.56, 2.0, 30.38], [-1.45, 0.78, 29.47], [-0.01, 3.18, 28.14], [-2.88, -1.61, 28.14], [-1.44, 0.78, 26.75], [-3.56, 2.0, 25.96], [-1.44, 3.22, 25.96], [-3.56, -0.44, 25.14], [-2.12, 1.95, 23.77], [-0.77, -0.39, 23.77], [-3.56, -0.44, 22.35], [-1.44, 3.23, 21.59], [-3.55, 2.0, 21.6], [-1.45, 0.78, 20.48], [-0.01, 3.18, 19.53], [-2.88, -1.62, 19.53]], "relaxed_positions_A": [[-1.41, 0.81, 7.56], [-2.81, 1.62, 8.43], [-4.22, 2.44, 9.42], [-0.0, 4.88, 11.39], [-4.21, 2.44, 13.4], [-1.39, 0.82, 14.36], [-2.79, 1.63, 15.34], [-2.72, 1.62, 17.54], [-2.81, 3.25, 7.56], [-4.22, -0.81, 8.43], [-1.41, 2.44, 9.42], [-1.41, 2.44, 11.39], [-1.4, 2.45, 13.4], [-2.8, -1.62, 14.37], [0.01, 1.63, 15.29], [0.09, 1.68, 17.42], [-4.22, 0.81, 7.56], [-1.41, 4.06, 8.43], [-2.81, -0.0, 9.42], [-2.82, -0.0, 11.39], [-2.81, 0.0, 13.4], [0.01, 3.26, 14.37], [-1.39, -0.8, 15.34], [-1.36, -0.73, 17.53], [-3.67, -0.5, 30.94], [-1.56, 3.16, 30.48], [-3.67, 1.94, 30.48], [-1.56, 0.72, 29.57], [-0.13, 3.12, 28.23], [-2.99, -1.67, 28.23], [-1.56, 0.72, 26.85], [-3.67, 1.94, 26.05], [-1.56, 3.16, 26.05], [-3.67, -0.5, 25.23], [-2.22, 1.9, 23.85], [-0.89, -0.45, 23.85], [-3.7, -0.51, 22.41], [-1.56, 3.19, 21.66], [-3.65, 1.93, 21.66], [-1.58, 0.71, 20.62], [-0.11, 3.12, 19.57], [-3.0, -1.65, 19.57]], "largest_force_eV_per_A": 0.07}, "run_times": ["structure search with the learned potential PET-MAD and D3 (42 atoms): 128 s on 16 vCPUs (AMD EPYC).", "r²SCAN+rVV10 relaxation of a slab in our DFT code, 7 runs (18 to 42 atoms): 26 to 116 s each on 16 vCPUs (AMD EPYC, Intel Xeon).", "r²SCAN+rVV10 single point of a slab in our DFT code, 7 runs (18 to 42 atoms): 20 to 132 s each on 16 vCPUs (AMD EPYC, Intel Xeon)."]}